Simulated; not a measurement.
{"material": "monolayer SnSe₂ on Cu(100)", "family": "contacts to monolayer semiconductors", "design": {"channel": "SnSe2", "contact": "Cu", "face": "(100)"}, "system": "monolayer SnSe₂ on Cu(100)", "channel": "SnSe₂", "contact": "Cu", "contact_structure": "fcc", "contact_face": "(100)", "method": "One unstrained sheet on a slab of the contact, relaxed in r²SCAN+rVV10 by our DFT code, with 0.1 eV of Gaussian smearing, from a structure that the learned potential PET-MAD had chosen and relaxed. The free sheet's HSE06 band edges, with spin–orbit shifts from r²SCAN in VASP, are placed by the electrostatic potential at the sheet's innermost atoms. The values are the cells' weighted mean.", "check_against_measurements": {"summary": "Against published spectra of 18 monolayers on clean conductors (such as those of Bruix et al.), hole barriers were 0.20 eV off (root mean square, and 0.64 at worst), and the change from one channel to another 0.13 eV off, while three monolayer transistors' electron barriers (Xing et al. and Liu et al.) were 0.16 to 0.63 eV under the calculated ones. The change from one contact to another is much less sure: in those spectra it was 0.23 eV off, no better than predicting no change (0.20), and in devices, mostly of thicker flakes that were calculated as one sheet, it was 0.34 eV off against 0.42, a gain that rests on one laboratory's series, with only 5 of 14 large calculated changes measured at half their size or more. One more measured contact gave no result, as its relaxation didn't settle. A later comparison, with one spectrum each of MoSSe, WSSe, PtTe₂, phosphorene, arsenene and PbI₂ (such as that of Sakano et al.), was worse: their hole barriers were 0.38 eV off (0.73 for phosphorene), and a change of channel 0.41 eV, against 0.73 for predicting none. Beyond those, only the dichalcogenides of Mo and W, PtSe₂, InSe and GaSe were compared. The other properties, the metallic compounds and most of the other contacts weren't.", "properties": {"electron barrier": {"bar": "missed, with an error of 0.23 eV in a change of contact in spectra, against 0.20 for predicting no change, though it met the bar in devices and, over all the spectra, for a change of channel", "least_change_taken_as_resolved": "0.45 eV"}, "hole barrier": {"bar": "missed, with an error of 0.23 eV in a change of contact in spectra, against 0.20 for predicting no change, though it met the bar in devices and, over all the spectra, for a change of channel", "least_change_taken_as_resolved": "0.45 eV"}}, "failed": {"a barrier's change between two contacts, against spectra": "an error in a change of 0.23 eV, against a bar of 0.40 and 0.20 for predicting no change, though it beat that against devices"}}, "limits": "This is an ideal, clean and static contact to an undoped sheet, unlike a metal that is evaporated straight onto one. The free sheet's edges are moved rigidly, which leaves out the contact's screening of the gap and the mixing of their states. Barriers read from transistors can be far lower. Only pure Fe, Co and Ni have spin, and no charge density wave is looked for, though a contact's free top layer can relax into one. The sheet can shift one thin slab's work function by up to about 0.3 eV.", "caution": "Some of these results are doubtful; see the notes after them.", "definitions": "The electron barrier is the sheet's conduction edge less the Fermi level, and the hole barrier the Fermi level less its valence edge. The spacing is between the two facing planes of atoms. The work of separation parts the two without letting either relax.", "free_sheet": {"structure": "1T", "lattice_A": [3.816, 3.816], "ionisation_energy_eV": 6.482, "electron_affinity_eV": 5.047}, "values": {"electron_barrier_eV": 0.098, "hole_barrier_eV": 1.337, "work_function_of_slab_underside_eV": 4.65, "vacuum_level_change_on_adding_sheet_eV": 0.438, "rigid_work_of_separation_J_per_m2": 2.117, "spacing_between_outer_planes_A": 1.96}, "cells": [{"contact_thickness": "5 planes", "contact_strains": [0.032, -0.0362], "area_A2": 75.67, "weight": 0.5, "values": {"electron_barrier_eV": 0.111, "hole_barrier_eV": 1.324, "work_function_of_slab_underside_eV": 4.648, "vacuum_level_change_on_adding_sheet_eV": 0.45, "rigid_work_of_separation_J_per_m2": 2.107, "spacing_between_outer_planes_A": 1.964}, "largest_force_eV_per_A": 0.019, "structure_from_learned_potential": {"cell_A": [[-7.632, 0.0, 0.0], [1.908, -9.915, 0.0], [0.0, 0.0, 26.698]], "symbols": ["Sn", "Se", "Se", "Sn", "Se", "Se", "Sn", "Se", "Se", "Sn", "Se", "Se", "Sn", "Se", "Se", "Sn", "Se", "Se", "Cu", "Cu", "Cu", "Cu", "Cu", "Cu", "Cu", "Cu", "Cu", "Cu", "Cu", "Cu", "Cu", "Cu", "Cu", "Cu", "Cu", "Cu", "Cu", "Cu", "Cu", "Cu", "Cu", "Cu", "Cu", "Cu", "Cu", "Cu", "Cu", "Cu", "Cu", "Cu", "Cu", "Cu", "Cu", "Cu", "Cu", "Cu", "Cu", "Cu", "Cu", "Cu", "Cu", "Cu", "Cu", "Cu", "Cu", "Cu", "Cu", "Cu", "Cu", "Cu", "Cu", "Cu", "Cu", "Cu", "Cu", "Cu", "Cu", "Cu"], "positions_A": [[-8.766, -8.517, 18.073], [-8.771, -6.267, 19.546], [-6.904, -7.335, 16.173], [-10.716, -5.194, 18.07], [-10.654, -3.008, 19.641], [-8.984, -3.959, 15.949], [-4.985, -8.543, 18.038], [-5.022, -6.274, 19.529], [-3.022, -7.368, 16.364], [-6.882, -5.114, 17.942], [-6.918, -2.999, 19.672], [-4.895, -4.046, 16.201], [-8.783, -1.813, 18.071], [-8.822, 0.353, 19.698], [-6.695, -0.974, 15.954], [-4.975, -1.875, 18.225], [-4.946, 0.378, 19.678], [-3.17, -0.719, 16.201], [-5.56, -7.421, 14.18], [-5.387, -4.981, 14.117], [-5.269, -2.491, 14.254], [-5.045, -0.005, 14.336], [-3.04, -7.442, 14.087], [-2.854, -4.966, 14.22], [-2.712, -2.461, 14.295], [-2.521, 0.018, 14.099], [-0.522, -7.446, 14.16], [-0.269, -5.001, 14.132], [-0.165, -2.472, 14.246], [-0.031, 0.054, 14.107], [0.716, -8.675, 12.374], [0.874, -6.197, 12.374], [-6.599, -3.718, 12.374], [-6.44, -1.239, 12.374], [-4.373, -8.675, 12.374], [-4.214, -6.197, 12.374], [-4.055, -3.718, 12.374], [-3.896, -1.239, 12.374], [-1.829, -8.675, 12.374], [-1.67, -6.197, 12.374], [-1.511, -3.718, 12.374], [-1.352, -1.239, 12.374], [-2.544, 0.0, 10.567], [-0.477, -7.436, 10.567], [-0.318, -4.957, 10.567], [-0.159, -2.479, 10.567], [0.0, 0.0, 10.567], [-5.565, -7.436, 10.567], [-5.406, -4.957, 10.567], [-5.247, -2.479, 10.567], [-5.088, 0.0, 10.567], [-3.021, -7.436, 10.567], [-2.862, -4.957, 10.567], [-2.703, -2.479, 10.567], [-3.896, -1.239, 8.751], [-1.829, -8.675, 8.751], [-1.67, -6.197, 8.751], [-1.511, -3.718, 8.751], [-1.352, -1.239, 8.751], [0.716, -8.675, 8.751], [0.874, -6.197, 8.751], [-6.599, -3.718, 8.751], [-6.44, -1.239, 8.751], [-4.373, -8.675, 8.751], [-4.214, -6.197, 8.751], [-4.055, -3.718, 8.751], [-5.247, -2.479, 7.0], [-5.088, 0.0, 7.0], [-3.021, -7.436, 7.0], [-2.862, -4.957, 7.0], [-2.703, -2.479, 7.0], [-2.544, 0.0, 7.0], [-0.477, -7.436, 7.0], [-0.318, -4.957, 7.0], [-0.159, -2.479, 7.0], [0.0, 0.0, 7.0], [-5.565, -7.436, 7.0], [-5.406, -4.957, 7.0]]}, "structure_after_dft": {"cell_A": [[-7.632, 0.0, 0.0], [1.908, -9.915, 0.0], [0.0, 0.0, 26.698]], "symbols": ["Sn", "Se", "Se", "Sn", "Se", "Se", "Sn", "Se", "Se", "Sn", "Se", "Se", "Sn", "Se", "Se", "Sn", "Se", "Se", "Cu", "Cu", "Cu", "Cu", "Cu", "Cu", "Cu", "Cu", "Cu", "Cu", "Cu", "Cu", "Cu", "Cu", "Cu", "Cu", "Cu", "Cu", "Cu", "Cu", "Cu", "Cu", "Cu", "Cu", "Cu", "Cu", "Cu", "Cu", "Cu", "Cu", "Cu", "Cu", "Cu", "Cu", "Cu", "Cu", "Cu", "Cu", "Cu", "Cu", "Cu", "Cu", "Cu", "Cu", "Cu", "Cu", "Cu", "Cu", "Cu", "Cu", "Cu", "Cu", "Cu", "Cu", "Cu", "Cu", "Cu", "Cu", "Cu", "Cu"], "positions_A": [[-8.774, -8.512, 18.03], [-8.756, -6.277, 19.512], [-6.884, -7.394, 16.167], [-10.694, -5.186, 18.019], [-10.647, -2.987, 19.587], [-8.948, -3.969, 15.958], [-4.967, -8.548, 17.991], [-5.023, -6.276, 19.46], [-3.022, -7.363, 16.333], [-6.895, -5.133, 17.86], [-6.926, -3.002, 19.584], [-4.893, -4.041, 16.181], [-8.784, -1.804, 18.01], [-8.803, 0.341, 19.633], [-6.727, -0.929, 16.004], [-4.974, -1.891, 18.151], [-4.953, 0.347, 19.62], [-3.17, -0.745, 16.189], [-5.554, -7.428, 14.169], [-5.393, -4.986, 14.107], [-5.267, -2.48, 14.227], [-5.063, 0.005, 14.317], [-3.039, -7.44, 14.072], [-2.856, -4.969, 14.212], [-2.715, -2.466, 14.274], [-2.525, 0.018, 14.097], [-0.524, -7.447, 14.159], [-0.262, -4.997, 14.119], [-0.17, -2.465, 14.232], [-0.03, 0.046, 14.106], [0.716, -8.675, 12.374], [0.874, -6.197, 12.374], [-6.599, -3.718, 12.374], [-6.44, -1.239, 12.374], [-4.373, -8.675, 12.374], [-4.214, -6.197, 12.374], [-4.055, -3.718, 12.374], [-3.896, -1.239, 12.374], [-1.829, -8.675, 12.374], [-1.67, -6.197, 12.374], [-1.511, -3.718, 12.374], [-1.352, -1.239, 12.374], [-2.544, 0.0, 10.574], [-0.477, -7.436, 10.574], [-0.318, -4.957, 10.574], [-0.159, -2.479, 10.574], [0.0, 0.0, 10.574], [-5.565, -7.436, 10.574], [-5.406, -4.957, 10.574], [-5.247, -2.479, 10.574], [-5.088, 0.0, 10.574], [-3.021, -7.436, 10.574], [-2.862, -4.957, 10.574], [-2.703, -2.479, 10.574], [-3.896, -1.239, 8.777], [-1.829, -8.675, 8.777], [-1.67, -6.197, 8.777], [-1.511, -3.718, 8.777], [-1.352, -1.239, 8.777], [0.716, -8.675, 8.777], [0.874, -6.197, 8.777], [-6.599, -3.718, 8.777], [-6.44, -1.239, 8.777], [-4.373, -8.675, 8.777], [-4.214, -6.197, 8.777], [-4.055, -3.718, 8.777], [-5.247, -2.479, 7.032], [-5.088, 0.0, 7.032], [-3.021, -7.436, 7.032], [-2.862, -4.957, 7.032], [-2.703, -2.479, 7.032], [-2.544, 0.0, 7.032], [-0.477, -7.436, 7.032], [-0.318, -4.957, 7.032], [-0.159, -2.479, 7.032], [0.0, 0.0, 7.032], [-5.565, -7.436, 7.032], [-5.406, -4.957, 7.032]]}}, {"contact_thickness": "6 planes", "contact_strains": [0.032, -0.0362], "area_A2": 75.67, "weight": 0.5, "values": {"electron_barrier_eV": 0.086, "hole_barrier_eV": 1.349, "work_function_of_slab_underside_eV": 4.651, "vacuum_level_change_on_adding_sheet_eV": 0.425, "rigid_work_of_separation_J_per_m2": 2.127, "spacing_between_outer_planes_A": 1.955}, "largest_force_eV_per_A": 0.028, "structure_from_learned_potential": {"cell_A": [[-7.632, 0.0, 0.0], [1.908, -9.915, 0.0], [0.0, 0.0, 28.506]], "symbols": ["Sn", "Se", "Se", "Sn", "Se", "Se", "Sn", "Se", "Se", "Sn", "Se", "Se", "Sn", "Se", "Se", "Sn", "Se", "Se", "Cu", "Cu", "Cu", "Cu", "Cu", "Cu", "Cu", "Cu", "Cu", "Cu", "Cu", "Cu", "Cu", "Cu", "Cu", "Cu", "Cu", "Cu", "Cu", "Cu", "Cu", "Cu", "Cu", "Cu", "Cu", "Cu", "Cu", "Cu", "Cu", "Cu", "Cu", "Cu", "Cu", "Cu", "Cu", "Cu", "Cu", "Cu", "Cu", "Cu", "Cu", "Cu", "Cu", "Cu", "Cu", "Cu", "Cu", "Cu", "Cu", "Cu", "Cu", "Cu", "Cu", "Cu", "Cu", "Cu", "Cu", "Cu", "Cu", "Cu", "Cu", "Cu", "Cu", "Cu", "Cu", "Cu", "Cu", "Cu", "Cu", "Cu", "Cu", "Cu"], "positions_A": [[-8.77, -8.515, 19.881], [-8.775, -6.267, 21.356], [-6.905, -7.336, 17.986], [-10.72, -5.193, 19.881], [-10.658, -3.008, 21.452], [-8.984, -3.962, 17.761], [-4.988, -8.543, 19.849], [-5.024, -6.274, 21.34], [-3.027, -7.367, 18.176], [-6.886, -5.115, 19.753], [-6.923, -2.999, 21.482], [-4.899, -4.045, 18.013], [-8.788, -1.813, 19.88], [-8.826, 0.354, 21.506], [-6.7, -0.968, 17.77], [-4.979, -1.876, 20.035], [-4.948, 0.377, 21.487], [-3.175, -0.72, 18.012], [-5.561, -7.421, 15.99], [-5.387, -4.981, 15.927], [-5.268, -2.491, 16.064], [-5.047, -0.005, 16.146], [-3.04, -7.442, 15.897], [-2.854, -4.965, 16.029], [-2.71, -2.462, 16.106], [-2.522, 0.017, 15.909], [-0.522, -7.446, 15.97], [-0.269, -5.0, 15.94], [-0.165, -2.471, 16.058], [-0.032, 0.053, 15.917], [0.716, -8.675, 14.182], [0.874, -6.197, 14.182], [-6.599, -3.718, 14.182], [-6.44, -1.239, 14.182], [-4.373, -8.675, 14.182], [-4.214, -6.197, 14.182], [-4.055, -3.718, 14.182], [-3.896, -1.239, 14.182], [-1.829, -8.675, 14.182], [-1.67, -6.197, 14.182], [-1.511, -3.718, 14.182], [-1.352, -1.239, 14.182], [-2.544, 0.0, 12.376], [-0.477, -7.436, 12.376], [-0.318, -4.957, 12.376], [-0.159, -2.479, 12.376], [0.0, 0.0, 12.376], [-5.565, -7.436, 12.376], [-5.406, -4.957, 12.376], [-5.247, -2.479, 12.376], [-5.088, 0.0, 12.376], [-3.021, -7.436, 12.376], [-2.862, -4.957, 12.376], [-2.703, -2.479, 12.376], [-3.896, -1.239, 10.57], [-1.829, -8.675, 10.57], [-1.67, -6.197, 10.57], [-1.511, -3.718, 10.57], [-1.352, -1.239, 10.57], [0.716, -8.675, 10.57], [0.874, -6.197, 10.57], [-6.599, -3.718, 10.57], [-6.44, -1.239, 10.57], [-4.373, -8.675, 10.57], [-4.214, -6.197, 10.57], [-4.055, -3.718, 10.57], [-5.247, -2.479, 8.753], [-5.088, 0.0, 8.753], [-3.021, -7.436, 8.753], [-2.862, -4.957, 8.753], [-2.703, -2.479, 8.753], [-2.544, 0.0, 8.753], [-0.477, -7.436, 8.753], [-0.318, -4.957, 8.753], [-0.159, -2.479, 8.753], [0.0, 0.0, 8.753], [-5.565, -7.436, 8.753], [-5.406, -4.957, 8.753], [-6.599, -3.718, 7.0], [-6.44, -1.239, 7.0], [-4.373, -8.675, 7.0], [-4.214, -6.197, 7.0], [-4.055, -3.718, 7.0], [-3.896, -1.239, 7.0], [-1.829, -8.675, 7.0], [-1.67, -6.197, 7.0], [-1.511, -3.718, 7.0], [-1.352, -1.239, 7.0], [0.716, -8.675, 7.0], [0.874, -6.197, 7.0]]}, "structure_after_dft": {"cell_A": [[-7.632, 0.0, 0.0], [1.908, -9.915, 0.0], [0.0, 0.0, 28.506]], "symbols": ["Sn", "Se", "Se", "Sn", "Se", "Se", "Sn", "Se", "Se", "Sn", "Se", "Se", "Sn", "Se", "Se", "Sn", "Se", "Se", "Cu", "Cu", "Cu", "Cu", "Cu", "Cu", "Cu", "Cu", "Cu", "Cu", "Cu", "Cu", "Cu", "Cu", "Cu", "Cu", "Cu", "Cu", "Cu", "Cu", "Cu", "Cu", "Cu", "Cu", "Cu", "Cu", "Cu", "Cu", "Cu", "Cu", "Cu", "Cu", "Cu", "Cu", "Cu", "Cu", "Cu", "Cu", "Cu", "Cu", "Cu", "Cu", "Cu", "Cu", "Cu", "Cu", "Cu", "Cu", "Cu", "Cu", "Cu", "Cu", "Cu", "Cu", "Cu", "Cu", "Cu", "Cu", "Cu", "Cu", "Cu", "Cu", "Cu", "Cu", "Cu", "Cu", "Cu", "Cu", "Cu", "Cu", "Cu", "Cu"], "positions_A": [[-8.772, -8.514, 19.826], [-8.766, -6.282, 21.312], [-6.884, -7.396, 17.959], [-10.704, -5.197, 19.819], [-10.652, -2.995, 21.379], [-8.949, -3.975, 17.746], [-4.972, -8.555, 19.788], [-5.026, -6.288, 21.266], [-3.02, -7.369, 18.128], [-6.897, -5.135, 19.668], [-6.92, -3.0, 21.393], [-4.887, -4.054, 17.978], [-8.781, -1.812, 19.812], [-8.81, 0.335, 21.435], [-6.717, -0.953, 17.778], [-4.977, -1.897, 19.943], [-4.95, 0.339, 21.412], [-3.163, -0.754, 17.98], [-5.552, -7.427, 15.967], [-5.394, -4.983, 15.905], [-5.268, -2.478, 16.032], [-5.06, 0.008, 16.12], [-3.039, -7.442, 15.868], [-2.859, -4.973, 16.012], [-2.718, -2.468, 16.079], [-2.525, 0.018, 15.892], [-0.527, -7.447, 15.958], [-0.258, -4.998, 15.917], [-0.176, -2.466, 16.031], [-0.028, 0.051, 15.904], [0.716, -8.675, 14.173], [0.874, -6.197, 14.173], [-6.599, -3.718, 14.173], [-6.44, -1.239, 14.173], [-4.373, -8.675, 14.173], [-4.214, -6.197, 14.173], [-4.055, -3.718, 14.173], [-3.896, -1.239, 14.173], [-1.829, -8.675, 14.173], [-1.67, -6.197, 14.173], [-1.511, -3.718, 14.173], [-1.352, -1.239, 14.173], [-2.544, 0.0, 12.378], [-0.477, -7.436, 12.378], [-0.318, -4.957, 12.378], [-0.159, -2.479, 12.378], [0.0, 0.0, 12.378], [-5.565, -7.436, 12.378], [-5.406, -4.957, 12.378], [-5.247, -2.479, 12.378], [-5.088, 0.0, 12.378], [-3.021, -7.436, 12.378], [-2.862, -4.957, 12.378], [-2.703, -2.479, 12.378], [-3.896, -1.239, 10.588], [-1.829, -8.675, 10.588], [-1.67, -6.197, 10.588], [-1.511, -3.718, 10.588], [-1.352, -1.239, 10.588], [0.716, -8.675, 10.588], [0.874, -6.197, 10.588], [-6.599, -3.718, 10.588], [-6.44, -1.239, 10.588], [-4.373, -8.675, 10.588], [-4.214, -6.197, 10.588], [-4.055, -3.718, 10.588], [-5.247, -2.479, 8.79], [-5.088, 0.0, 8.79], [-3.021, -7.436, 8.79], [-2.862, -4.957, 8.79], [-2.703, -2.479, 8.79], [-2.544, 0.0, 8.79], [-0.477, -7.436, 8.79], [-0.318, -4.957, 8.79], [-0.159, -2.479, 8.79], [0.0, 0.0, 8.79], [-5.565, -7.436, 8.79], [-5.406, -4.957, 8.79], [-6.599, -3.718, 7.047], [-6.44, -1.239, 7.047], [-4.373, -8.675, 7.047], [-4.214, -6.197, 7.047], [-4.055, -3.718, 7.047], [-3.896, -1.239, 7.047], [-1.829, -8.675, 7.047], [-1.67, -6.197, 7.047], [-1.511, -3.718, 7.047], [-1.352, -1.239, 7.047], [0.716, -8.675, 7.047], [0.874, -6.197, 7.047]]}}], "notes_on_the_results": {"notes": ["in the slab's own method the sheet's conduction edge lies at −0.09 eV from the Fermi level, so with 0.1 eV of smearing electrons enter that band and hold the Fermi level there; the electron barrier uses HSE06's edge with its spin–orbit shift, which lies at +0.19 eV from that one", "a bond in the sheet has changed by over 10%, so the barriers only say where the free sheet's edges would lie"]}, "run_times": ["starting structure from the learned potential PET-MAD, 2 runs (78 to 90 atoms): 73 to 84 s each on 16 vCPUs (AMD EPYC).", "r²SCAN+rVV10 relaxation in our DFT code, 2 runs (78 to 90 atoms): 574 to 1,314 s each on 16 vCPUs (AMD EPYC, Intel Xeon).", "r²SCAN+rVV10 single point in our DFT code, 2 runs (78 to 90 atoms): 134 to 336 s each on 60 vCPUs (Intel Xeon).", "r²SCAN+rVV10 single points on the whole and its two parts in our DFT code, 2 runs (78 to 90 atoms): 178 to 353 s each on 16 vCPUs (AMD EPYC, Intel Xeon)."]}